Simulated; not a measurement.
{"film": "amorphous In–Ga–Zn oxide (In:Ga:Zn = 2:3:1)", "defect": "one H in an oxygen vacancy", "method": "Plane-wave PAW DFT in VASP 6.6.1, with the potentials In_d, Ga_d_GW, Zn, O and H, at 450 eV, in a periodic amorphous cell of about 72 metal atoms, made self-consistent at the one k-point (¼, ¼, ¼). Each run begins with a rough one in PBEsol, which in a charged cell gives a BRMIX warning, as it starts from neutral atoms. Every run is a single point at a structure that r²SCAN relaxed in our DFT code, in a cell that a learned potential had quenched. A defect's structure is a minimum from a search about one site. It needn't be the lowest there, nor its charge the stable one. The cell has one defect for about 100 O, and a uniform background cancels any charge. Its O are matched to the perfect film's by the least movement, which also names any vacant site, and a distance from the defect is from the nearest of that site and its H. r²SCAN and LAK are meta-GGAs, and HSE06 is a screened hybrid. A quadrupole coupling, as NMR sees it, is C_Q = eQV_zz/h, where V_zz is the largest principal value in size of the electric field gradient at the nucleus, with the atoms at rest and no spin. η is that tensor's asymmetry, from 0 to 1, and near 1 the sign of C_Q means little. Q is 2.85783 for ²H, −25.58 for ¹⁷O, 772 for ¹¹⁵In, 107 for ⁷¹Ga and 122 for ⁶⁷Zn, in mb (Pyykkö, Mol. Phys. 116, 1328, 2018), the last good to 8%. The cores are frozen, so their polarisation is left out. The atoms described are any H, any hydroxyl's O, the nearest metal to any H on metal and, where electrons are trapped, the nearby metal or pair of metals whose spheres gain most s electrons in r²SCAN. Beside an H, those must also match the metals that hold the electrons in our DFT code. If that leaves no O or no metal, the most changed one is added, which is that within 4 Å whose 1s level the defect moves most, up or down. In, Ga and Zn count as bonded to O within 2.65, 2.35 and 2.5 Å, and to H within 2.45, 2.2 and 2.25, and H to O within 1.3.", "film's_making": "The film is modelled by 8 cubic, periodic and stoichiometric cells of 174 atoms, with no surface and no hydrogen of their own. A learned potential cooled each from a melt, at 10 K/ps from 1,900 to 700 K, at no pressure. r²SCAN relaxed the cells to zero pressure, though a cube keeps a shear stress of about 1 GPa, and aged them: it put a vacancy (neutral, and +2) or a proton at each O, or a hydride beside each metal atom, relaxed, undid that and relaxed again, and kept any form that was over 0.04 eV lower with no O–O or metal–metal bond. A wider search can still find lower ones. A sputtered or ALD film isn't made so, and its structure may differ.", "known_errors": "Against PySCF's r²SCAN with all electrons in 11 small molecules, the gradients at In, Ga and Zn were on average 10 to 12% too small with the usual potentials, and 2 to 4% with semicore ones, which free the next s and p shells. With either they were about 4% too small at O, and 3% too large at H. In four cells of amorphous InGaZnO₄, semicore potentials raised In's by 10%, Ga's by 9% and Zn's by 4%. No value here is corrected for that. In five defects' cells with the usual potentials, a cutoff of 600 eV or four k-points moved an element's in r²SCAN by under 1% on average. No larger cell was tried, and no second code has repeated a film.", "lab_check": "Against seven measured couplings of Zn, Ga and O in crystalline oxides and hydroxides, r²SCAN's median miss was 20%, which misses our bar of 15%, LAK's 20% and HSE06's 18%. r²SCAN's were 20 to 26% too small at three Ga, 43% at the one Zn, and up to 17% too large at three O. With semicore potentials, which we tried afterwards, its median miss was 18%. We found none at In or H, or in a film.", "series": "Quadrupole couplings: single H atoms in oxygen vacancies in amorphous In–Ga–Zn oxide (In:Ga:Zn = 2:3:1)", "cell": {"name": "cell 1, site 162, from a later search", "atoms_with_no_defect": "In24 Ga36 Zn12 O102", "side_Å": 13.03, "film's_density_g/cm³": 5.81}, "charge": "−1", "hydrogen_is": "H on metal", "metals_about_the_vacant_site_in_the_perfect_film": "InGa2", "atoms_within_4_Å_of_the_defect_or_described_below,_by_their_numbers_in_this_cell,_xyz_in_Å": "the vacant site: 2.28 -1.56 0.99; H 173: 0.00 0.00 0.00; Ga 37: 2.58 -0.73 2.13; Ga 43: 0.86 -1.61 0.35; In 17: 0.18 1.68 -0.46; In 15: 3.27 -3.52 0.53; O 110: 1.24 -3.50 0.26; O 128: -0.57 -1.64 1.57; O 165: 1.09 -1.41 -1.54; O 134: -1.15 1.21 1.92; O 144: 2.32 0.92 -0.55; O 106: -2.01 1.37 -0.89; O 132: 3.72 -1.89 3.30; O 79: 4.93 -2.37 0.91; O 78: 3.93 0.56 1.79; Ga 27: 2.75 -0.59 -1.61; Ga 38: -0.49 -0.29 2.84; O 135: 3.65 -2.45 -1.41; Zn 66: -2.37 -0.31 -1.83; O 126: 1.29 0.24 3.25; In 11: -2.84 0.56 0.96; O 117: -3.06 -1.16 -0.19; O 74: 0.43 3.21 0.99; Ga 47: 3.99 1.40 0.07; O 164: 3.33 -4.70 2.28; O 116: 0.83 -2.88 4.00; Ga 42: 5.49 -1.88 2.58; O 138: 4.66 -0.04 -1.25; Ga 58: 5.48 -1.67 -0.74; O 158: 0.72 2.95 -2.02; O 162: -1.66 -1.63 -2.93; In 13: -2.48 -2.57 1.23; In 21: 2.63 -3.91 4.04; In 4: 0.29 -1.43 -3.61; O 111: 0.11 0.71 -3.90; Ga 26: -0.96 3.14 2.24", "about_this_form": ["Its H is bonded as at charge +1, and metals nearby trap the two further electrons. Except in Ga-rich films with no In, such forms nearly always lie over their site's form at +1 in HSE06, even with the Fermi level at the conduction edge."], "nuclei": [{"nucleus": "²H of atom 173", "is": "an H on metal", "neighbours_(and_how_many_O_each_metal_has)": "In at 1.75 Å (4 O), Ga at 1.86 Å (3 O); nearest O at 2.34 and 2.36 Å", "C_Q_MHz": {"r²SCAN": 0.078, "LAK": 0.08, "HSE06": 0.08}, "η": {"r²SCAN": 0.16, "LAK": 0.16, "HSE06": 0.16}}, {"nucleus": "¹⁷O of atom 165", "is": "the most changed O within 4 Å", "neighbours_(and_how_many_O_each_metal_has)": "Ga at 1.86 Å (5 O), Ga at 1.92 Å (3 O), In at 2.21 Å (6 O)", "from_the_defect_Å": 2.36, "in_the_perfect_film": "Ga at 1.84 Å (4 O), Ga at 1.90 Å (5 O), In at 2.27 Å (6 O)", "moved_from_there_Å": 0.42, "in_the_perfect_film_in_r²SCAN": {"C_Q_MHz": 4.29, "η": 0.63}, "C_Q_MHz": {"r²SCAN": 6.98, "LAK": 6.62, "HSE06": 7.12}, "η": {"r²SCAN": 0.32, "LAK": 0.29, "HSE06": 0.33}}, {"nucleus": "¹¹⁵In of atom 17", "is": "the nearest metal to an H on metal", "neighbours": "O at 2.08, 2.12, 2.25 and 2.27 Å; H at 1.75 Å; nearest metal Ga at 3.28 Å", "from_the_defect_Å": 1.75, "in_the_perfect_film": "O at 2.09, 2.12, 2.13, 2.15 and 2.36 Å; nearest metal Ga at 3.18 Å", "moved_from_there_Å": 0.08, "in_the_perfect_film_in_r²SCAN": {"C_Q_MHz": 155, "η": 0.61}, "C_Q_MHz": {"r²SCAN": -364, "LAK": -361, "HSE06": -381}, "η": {"r²SCAN": 0.09, "LAK": 0.09, "HSE06": 0.08}}, {"nucleus": "⁷¹Ga of atom 37", "is": "a metal with a share of the trapped electrons", "neighbours": "O at 1.90, 1.96 and 2.01 Å; nearest metal Ga at 2.62 Å", "from_the_defect_Å": 1.43, "in_the_perfect_film": "O at 1.83, 1.85, 1.86 and 1.90 Å; nearest metal Ga at 2.97 Å", "moved_from_there_Å": 0.42, "s_electrons_gained_in_r²SCAN": 0.13, "in_the_perfect_film_in_r²SCAN": {"C_Q_MHz": 7.6, "η": 0.25}, "C_Q_MHz": {"r²SCAN": -22.9, "LAK": -24.3, "HSE06": -23.5}, "η": {"r²SCAN": 0.24, "LAK": 0.21, "HSE06": 0.22}}], "other_atoms_within_4_Å": {"columns": "the atom (and its neighbours), its distance from the defect in Å, C_Q in MHz in the perfect film in r²SCAN, the same here in r²SCAN, LAK and HSE06, and η here in r²SCAN", "rows": ["Ga 43 (3 O and 1 H, was 4 O) 1.56 18.4 -12.9 -12.1 -13.5 0.49", "In 15 (5 O, was 6 O) 2.25 217 309 306 324 0.68", "O 110 (InGa2) 2.33 4.93 6.00 5.52 6.24 0.41", "O 128 (InGa2) 2.34 5.62 6.07 5.74 6.25 0.32", "O 134 (InGa2, was In2Ga2) 2.54 2.44 5.32 5.04 5.47 0.40", "O 144 (InGa2) 2.56 5.42 4.37 4.19 4.54 0.16", "O 106 (In2Zn2) 2.59 -1.96 1.18 1.19 1.17 0.73", "O 132 (InGa2Zn) 2.75 3.30 -3.11 -3.08 -3.10 0.89", "O 79 (InGa2) 2.77 4.51 4.89 4.53 5.12 0.53", "O 78 (Ga3) 2.80 5.32 5.41 5.06 5.62 0.06", "Ga 27 (5 O) 2.82 11.0 -16.1 -16.1 -16.6 0.60", "Ga 38 (4 O) 2.90 -24.1 -17.8 -17.8 -18.4 0.77", "O 135 (InGa3) 2.90 3.34 3.36 3.24 3.45 0.78", "Zn 66 (4 O) 3.01 -26.4 -26.5 -26.8 -28.0 0.63", "O 126 (Ga3) 3.05 5.08 4.51 4.23 4.73 0.82", "In 11 (5 O) 3.05 -144 -153 -151 -159 0.98", "O 117 (In2Zn2) 3.28 2.70 2.61 2.37 2.81 0.69", "O 74 (InGa2) 3.39 4.63 5.09 4.73 5.32 0.39", "Ga 47 (5 O) 3.53 -13.6 -26.8 -27.1 -27.9 0.10", "O 164 (In2Ga) 3.56 5.38 5.31 4.86 5.59 0.62", "O 116 (In3) 3.59 3.23 3.68 3.39 3.88 0.49", "Ga 42 (4 O) 3.59 20.9 20.4 20.3 21.1 0.66", "O 138 (Ga3Zn) 3.61 2.38 2.07 2.05 2.06 0.43", "Ga 58 (5 O) 3.64 -12.2 -14.8 -15.0 -15.5 0.38", "O 158 (In3) 3.65 5.57 5.60 5.16 5.91 0.09", "O 162 (In2Zn) 3.74 3.13 3.34 2.98 3.59 0.40", "In 13 (6 O) 3.78 -237 -221 -220 -231 0.78", "In 21 (6 O) 3.87 336 299 297 312 0.65", "In 4 (6 O) 3.89 -184 171 170 179 0.94", "O 111 (In3) 3.97 5.44 5.36 4.88 5.71 0.79", "Ga 26 (5 O) 3.98 9.6 -2.3 -2.4 -2.6 0.90"]}, "run_times": ["r²SCAN ground state, with core levels and field gradients, in VASP, 2 runs (174 atoms): 530 to 696 s each on 16 vCPUs (AMD EPYC).", "LAK ground state, with core levels and field gradients, in VASP (174 atoms): 797 s on 16 vCPUs (AMD EPYC).", "HSE06 ground state, with core levels and field gradients, in VASP (174 atoms): 3,701 s on 16 vCPUs (AMD EPYC)."]}